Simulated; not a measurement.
{"formula": "Lu2GeO5", "space_group": "P2_1/c", "property": "pair of antisites", "of": {"defect": "Ge and Lu on each other's sites", "charge": 0}, "method": {"name": "r²SCAN supercell, relaxed in a fixed cell", "program": "dft", "known_error": "It wasn't checked against measurement; in our tests larger cells changed it by up to 0.52 eV, and may change it by more where the two atoms aren't neighbours or leave their sites."}, "notes": ["Two nearby atoms of unlike elements, from among Ge and Lu, were exchanged in a supercell of 128 atoms that repeats every 12.5 Å, and all atoms were relaxed in the fixed cell.", "Only the neutral defect was calculated, though in a crystal with a gap a charged one may cost less.", "An element's sites are numbered in the order in which the structure lists them.", "The remaining notes are on the crystal's structure and ground state.", "The gap in r²SCAN is typically 20 to 30% too narrow, by our tests."], "values": {"energy_to_exchange_two_nearby_atoms_eV": 2.8}, "structure": {"cell": {"a": 9.167, "b": 6.793, "c": 6.652, "beta": 98.05}, "sites": [["Lu", "4e", 0.0324, 0.1193, 0.2262], ["Lu", "4e", 0.3478, 0.1433, 0.9744], ["Ge", "4e", 0.3002, 0.6039, -0.0203], ["O", "4e", 0.1073, 0.648, 0.969], ["O", "4e", 0.1049, 0.1196, 0.9115], ["O", "4e", 0.281, 0.0672, 0.2734], ["O", "4e", 0.3632, 0.0744, 0.6583], ["O", "4e", 0.404, 0.6835, 0.4853]], "relaxed_in": "r²SCAN", "starting_structure": "a calculated one from the Open Quantum Materials Database"}, "ground_state": {"method": "r²SCAN", "program": "dft", "energy_above_hull_meV_per_atom": 13, "magnetic_order": "none"}, "notes_on_the_results": {"notes": ["The cheapest pair is Ge–Lu2 (3.63 Å), whose exchange takes 2.80 eV.", "The mean distance to the atoms that were nearest to each site goes from 1.76 to 2.10 Å with Lu on Ge's site (4 O, which end at 2.01 to 2.20 Å) and from 2.26 to 2.19 Å with Ge on Lu2's site (7 O, which end at 1.76 to 3.12 Å). Those atoms are each site's nearest before the swap, and needn't be so afterwards. The distances that shorten by 0.4 Å or more, to under 3.6 Å, are 2 Ge–O from 2.27 to 1.80 Å, 1 Lu–O from 3.35 to 2.54 Å, 1 Ge–Lu from 3.90 to 3.47 Å, 1 Lu–O from 3.59 to 3.11 Å, 1 Ge–Ge from 3.69 to 3.25 Å, 2 O–O from 3.05 to 2.54 Å and 4 more, which may include new bonds. One O atom moves by 0.8 Å.", "The crystal's gap in r²SCAN is 4.26 eV, and the swap leaves 2.0 electrons in it, about 0.3 eV above the valence band. Further filled levels lie up to about 0.2 eV above the valence band.", "A learned potential (PET-OMat) gave DFT its first guesses, and found no other low minimum by pushing the atoms around this pair, leaving aside any in which it goes back. Also relaxed: Ge–Lu1 (3.16 Å), 0.77 eV higher; Ge–Lu2 (3.16 Å), 0.94 eV higher."]}, "run_times": {"this_property": ["The learned potential PET-OMat, relaxations of a supercell with an antisite pair (128 atoms, 3 defect positions): 2.2 min on 16 vCPUs (AMD EPYC).", "r²SCAN relaxation in a fixed cell, 4 runs (128 atoms, 4 k-points): from 80 s to 2.3 min (both of those: 5 steps) on 16 vCPUs (Intel Xeon), summing to 7.2 min.", "r²SCAN single point, 8 runs: from 21 s (32 atoms, 48 k-points) to 3.2 min (128 atoms, 12 k-points) on 16 vCPUs (Intel Xeon), summing to 17 min.", "r²SCAN single point (32 atoms, 16 k-points): 20 s on 4 vCPUs (AMD EPYC).", "Together these used 7.0 vCPU-hours.", "Its runs, timed or not, include those on the perfect crystal."]}}